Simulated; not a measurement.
{"material": "amorphous Ge₄₀Se₃₉S₂₁", "family": "selector and phase-change alloys", "design": {"base": "Ge", "second": "Se", "second_percent": 39, "third": "S", "third_percent": 21, "fourth": null, "fourth_percent": 0}, "nominal_atomic_percent": {"Ge": 40.0, "S": 21.0, "Se": 39.0}, "method": "One cell of this glass, which learned potentials quenched from the melt and DFT then relaxed. One cell's values scatter about the glass's. The melts were cooled under a load, which was chosen to bring six trial glasses near their measured densities. So fast a quench leaves more disorder than a real glass has, and the composition may really crystallise or unmix. VASP then calculated the cells in r²SCAN+rVV10 at one k-point, without spin. A learned potential proposes how the ions follow a strain or a field, and directions in which it slides are pinned. That can leave one cell's modulus a fifth too high. The moduli are Voigt's averages, an upper bound. Neighbours are counted within 0.4 Å of the sum of their covalent radii but not across four-membered rings, and their means are over the atoms. The mean bond length averages each kind of bond's median. The formation energy is from the elements' crystals and molecules, with no correction. The electrons' responses are plain r²SCAN's. The spectrum is of independent electrons on a finer mesh, with the empty bands raised by HSE06's shift. Tauc's line is fitted where α is 100,000 to 400,000 per cm. The index is at 1550 nm, from that spectrum alone. The index leaves out the defects' absorption, below the Tauc gap or under 0.25 eV in r²SCAN. A nearly gapless cell's index can be a fifth from the others'.", "check_against_measurements": {"summary": "Against measurements on chalcogenide films and glasses, this method's mean error, and its root-mean-square error in a change, were: density 3% low and 4% (32 cases, and 1 with no value); Young's modulus 14% low and 20% (32 cases); index 7% high and 11% (18 cases); dielectric constant κ 4% high and 24% (8 cases, and 2 with no value); Tauc gap 22% low and 29% (27 cases). Over amorphous materials of all sorts, they were 1% high and 2% for 50 bond lengths, and 1% high and 13% for 53 coordination numbers. Between like materials the Tauc gap did no better than predicting no change. There were too few cases to judge dielectric constant κ. No formation energy or thermal conductivity was compared.", "properties": {"density": {"bar": "met", "least_change_taken_as_resolved": "10%"}, "Young's modulus": {"bar": "missed, with an error in a change of 20%, against a bar of 13% and 44% for predicting no change", "least_change_taken_as_resolved": "22%"}, "refractive index": {"bar": "missed, with an error in a change of 11%, against a bar of 3.5% and 22% for predicting no change", "least_change_taken_as_resolved": "13%"}, "mean bond length": {"bar": "missed, with an error in a change of 2.7% among films, against a bar of 2% and 22% for predicting no change", "least_change_taken_as_resolved": "4%"}, "mean coordination number": {"bar": "missed, with an error in a change of 13% (15% among films), against a bar of 10% and 69% for predicting no change", "least_change_taken_as_resolved": "17%"}}, "failed": {"Tauc gap, between like materials": "an error in a change of 29%, against a bar of 9% and 24% for predicting no change"}}, "atoms_in_the_cell": {"Ge": 40, "S": 21, "Se": 39}, "density_g_per_cm3": 4.101, "youngs_modulus_gpa": 22.442, "mean_coordination": 2.8, "mean_bond_length_angstrom": 2.381, "formation_energy_ev_per_atom": -0.2, "static_dielectric_constant": 12.702, "refractive_index": 2.75, "tauc_gap_ev": 1.444, "bulk_modulus_gpa": 15.857, "shear_modulus_gpa": 8.876, "electronic_dielectric_constant": 7.326, "hse06_gap_between_levels_at_gamma_ev": 1.268, "failures": [], "structure_from_the_learned_potential": {"cubic_cell_side_angstrom": 13.853, "positions_angstrom": {"Ge": [[8.908, 5.19, 8.875], [6.91, 5.894, 2.234], [2.625, 0.122, 10.709], [8.436, 8.702, 8.911], [3.526, 10.392, 12.636], [4.091, 12.718, 2.027], [0.075, 5.337, 5.751], [13.026, 0.983, 10.995], [7.715, 12.41, 9.508], [13.669, 11.424, 11.071], [9.481, 13.117, 3.185], [12.304, 3.476, 2.744], [0.34, 11.412, 5.553], [2.003, 4.662, 2.693], [0.786, 8.031, 12.197], [0.087, 12.502, 8.847], [7.656, 1.907, 11.975], [8.827, 3.928, 3.801], [1.696, 3.134, 12.351], [11.682, 6.904, 8.223], [5.889, 3.564, 7.308], [12.552, 0.528, 4.707], [9.666, 8.38, 3.962], [3.614, 10.341, 4.417], [4.727, 6.157, 8.404], [2.915, 3.45, 6.103], [10.552, 7.633, 11.654], [1.061, 10.592, 2.075], [9.502, 1.003, 6.085], [6.781, 10.523, 3.19], [9.646, 12.89, 12.579], [11.62, 4.472, 4.947], [4.326, 9.547, 8.973], [4.455, 1.356, 13.539], [4.529, 7.108, 11.615], [10.345, 5.954, 0.867], [7.859, 10.826, 6.739], [3.894, 4.572, 0.99], [9.576, 1.729, 9.283], [12.112, 10.568, 12.957]], "S": [[8.81, 1.422, 3.915], [6.793, 3.732, 2.694], [5.11, 0.828, 1.724], [11.284, 12.345, 0.175], [13.383, 0.839, 8.806], [2.725, 9.286, 2.651], [0.641, 13.392, 12.067], [2.484, 5.111, 12.859], [5.707, 4.429, 9.389], [7.388, 0.857, 9.872], [5.207, 9.465, 11.157], [4.582, 5.197, 6.217], [10.925, 12.888, 5.117], [11.568, 6.025, 12.79], [1.54, 10.004, 10.993], [2.316, 1.786, 0.155], [1.241, 4.097, 7.357], [10.273, 9.316, 13.092], [5.528, 9.23, 4.578], [0.679, 13.624, 5.495], [9.317, 12.234, 8.02]], "Se": [[9.52, 7.201, 7.213], [4.564, 13.389, 11.943], [2.195, 10.077, 6.281], [2.506, 12.622, 8.767], [13.094, 10.677, 3.596], [1.837, 12.625, 1.156], [13.511, 7.446, 6.885], [11.368, 7.146, 2.608], [12.729, 1.102, 2.454], [11.824, 8.615, 9.923], [2.951, 8.054, 13.356], [2.27, 2.627, 4.009], [2.6, 2.423, 10.266], [8.128, 6.389, 0.234], [4.848, 6.783, 1.623], [13.124, 2.98, 12.191], [11.823, 2.285, 6.159], [13.62, 9.255, 0.451], [8.384, 7.106, 10.856], [12.821, 11.006, 7.433], [3.872, 12.675, 4.354], [7.437, 12.355, 4.616], [10.289, 3.614, 1.391], [5.796, 3.15, 12.759], [8.162, 11.291, 11.559], [11.45, 4.74, 9.035], [1.716, 6.37, 4.353], [7.894, 6.628, 4.249], [10.905, 13.671, 10.681], [4.398, 1.768, 6.988], [2.891, 6.998, 9.565], [5.886, 11.74, 8.176], [8.33, 0.542, 13.795], [8.577, 9.592, 2.079], [9.367, 3.326, 11.213], [6.121, 8.01, 7.869], [0.006, 4.565, 1.357], [8.113, 3.54, 6.677], [5.592, 11.114, 1.167]]}}, "structure_relaxed_by_dft": {"cubic_cell_side_angstrom": 13.918, "positions_angstrom": {"Ge": [[9.081, 5.008, 8.96], [6.819, 5.83, 2.322], [2.781, 0.266, 10.686], [8.47, 8.594, 8.963], [3.336, 10.545, 12.496], [4.109, 12.751, 2.025], [13.902, 5.409, 5.744], [13.289, 1.086, 10.983], [7.9, 12.518, 9.558], [13.689, 11.62, 11.259], [9.57, 13.08, 3.17], [12.283, 3.497, 2.778], [0.372, 11.525, 5.585], [1.927, 4.783, 2.696], [0.761, 8.177, 12.244], [0.217, 12.597, 8.991], [7.728, 1.905, 12.083], [8.706, 3.932, 3.948], [1.809, 3.232, 12.395], [11.699, 6.936, 8.342], [5.867, 3.579, 7.206], [12.622, 0.533, 4.732], [9.628, 8.308, 4.042], [3.609, 10.397, 4.433], [4.744, 6.2, 8.358], [2.834, 3.55, 6.127], [10.379, 7.561, 11.787], [1.049, 10.621, 2.043], [9.529, 0.916, 5.979], [6.801, 10.576, 3.28], [9.811, 12.94, 12.654], [11.576, 4.498, 4.991], [4.367, 9.726, 8.932], [4.518, 1.385, 13.62], [4.576, 7.304, 11.551], [10.298, 5.868, 0.894], [8.029, 10.859, 6.805], [3.856, 4.633, 1.009], [9.807, 1.824, 9.461], [11.803, 10.239, 12.841]], "S": [[9.131, 1.394, 3.744], [6.659, 3.681, 2.862], [5.139, 0.803, 1.748], [11.208, 12.102, 0.201], [13.579, 0.917, 8.797], [2.773, 9.361, 2.636], [0.911, 13.616, 12.016], [2.476, 5.245, 12.972], [5.814, 4.488, 9.293], [7.576, 0.904, 9.929], [5.181, 9.674, 11.136], [4.554, 5.254, 6.18], [11.026, 12.892, 5.104], [11.493, 5.969, 12.864], [1.504, 10.079, 10.907], [2.391, 1.879, 0.164], [1.19, 4.225, 7.389], [9.874, 9.048, 13.341], [5.544, 9.306, 4.672], [0.709, 13.739, 5.506], [9.477, 12.303, 8.038]], "Se": [[9.54, 7.057, 7.267], [4.684, 13.538, 11.981], [2.204, 10.165, 6.313], [2.659, 12.802, 8.766], [13.195, 10.745, 3.632], [1.859, 12.69, 1.169], [13.47, 7.509, 6.931], [11.299, 7.085, 2.656], [12.892, 1.169, 2.508], [11.706, 8.631, 10.074], [3.009, 8.188, 13.328], [2.261, 2.747, 4.014], [2.82, 2.602, 10.329], [8.037, 6.24, 0.313], [4.807, 6.823, 1.672], [13.306, 3.068, 12.202], [11.845, 2.275, 6.187], [13.69, 9.313, 0.441], [8.324, 6.844, 10.814], [12.975, 11.153, 7.509], [3.897, 12.728, 4.361], [7.532, 12.393, 4.7], [10.317, 3.543, 1.354], [5.903, 3.189, 12.949], [8.417, 11.315, 11.529], [11.619, 4.773, 9.193], [1.631, 6.499, 4.343], [7.794, 6.569, 4.353], [11.138, 13.789, 10.787], [4.28, 1.841, 7.011], [2.922, 7.103, 9.494], [6.072, 11.816, 8.218], [8.348, 0.439, 13.838], [8.521, 9.522, 2.167], [9.515, 3.298, 11.478], [6.137, 8.071, 7.897], [13.849, 4.581, 1.365], [8.062, 3.429, 6.535], [5.663, 11.141, 1.247]]}}, "run_times": ["melt and quench on a learned NEP in LAMMPS, and an anneal on PET-MAD-S 1.6, 6 runs (100 atoms): 835 to 842 s each on 4 vCPUs (Intel Xeon).", "r²SCAN+rVV10 relaxation in VASP, 6 runs (100 atoms): 468 to 1,353 s each on 16 vCPUs (AMD EPYC, Intel Xeon).", "r²SCAN response to a field in VASP, 4 runs (100 atoms): 992 to 3,648 s each on 16 vCPUs (AMD EPYC, Intel Xeon).", "r²SCAN+rVV10 force constants in VASP, 4 runs (100 atoms): 473 to 790 s each on 16 vCPUs (AMD EPYC).", "r²SCAN+rVV10 elastic constants in VASP, 6 runs (100 atoms): 475 to 1,132 s each on 16 vCPUs (AMD EPYC, Intel Xeon).", "HSE06 levels in VASP, 4 runs (100 atoms): 127 to 198 s each on 16 vCPUs (AMD EPYC).", "r²SCAN optical spectrum in VASP, 4 runs (100 atoms): 549 to 804 s each on 16 vCPUs (AMD EPYC)."]}